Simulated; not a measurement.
{"formula": "SrSeO3", "space_group": "P2_1/m", "property": "point defect", "of": {"defect": "Ba on Sr's site"}, "method": {"name": "r²SCAN supercell at one k-point, searched from several starting structures in PBEsol, corrected for its size, and set against HSE06's band edges", "program": "VASP 6.6.1, with our DFT code for the band edges and the permittivity, and pydefect 0.10.1 for the correction", "known_error": "This sort of defect wasn't checked systematically, but donors' levels deeper than 0.1 eV were 0.4 eV from measured ones on average, and anion vacancies' 0.6 eV; formation energies were 0.5 eV off for Schottky and Frenkel pairs, nearly all in halides, and a like calculation of neutral oxygen vacancies was 0.8 eV off."}, "notes": ["Charges from +2 to −2 were calculated, in a supercell of 60 atoms whose images lie 10.5 Å apart. There, at one mean-value k-point, away from Γ, VASP relaxed 17 defect structures with PBEsol, and then, with r²SCAN, the best at each charge that the defect held. A relaxation stops, often at its first step in the second functional, once it is predicted to gain under 4 meV more in the first or 8 meV in the second, and that gain is counted. One that runs out of steps may have up to 50 meV left. The size correction (after Kumagai and Oba) uses a static permittivity of 7.7 to 18.5 by axis.", "O₂ is taken as no richer than at 1000 K and 1 bar, and all else is at 0 K.", "An electron that might trap itself beside it wasn't sought. This Ba has its usual valence at a charge of 0, so at −2 the last electrons may be trapped on the host's atoms beside it. Only the nearest neighbours are listed, so longer bonds may be left out. HSE06 often makes so wide a gap too narrow, by a few tenths of an eV or, in the widest, by over 2 eV, so levels may lie further from one edge or both than is given, and one just inside the true gap may be missed. The edges' error also passes into the formation energies of charged states, and of those with a shallow or localised carrier.", "The remaining notes are on the crystal's structure and ground state.", "The gap in r²SCAN is typically 20 to 30% too narrow, by our tests."], "caution": "Some of these results are doubtful; see the notes after them.", "values": {"host_band_gap_eV": 5.15, "stable_charges": [0], "further_charges_may_be_stable": true, "transition_levels": [], "formation_energy_with_fermi_level_at_valence_band_top_eV": {"0": 0.29}, "formation_energy_with_fermi_level_in_mid_gap_eV": 0.29, "growth_for_these_energies": {"favours_the_defect": "most", "chemical_potentials_from_elements_at_0_K_eV": {"Ba": -4.92, "Sr": -4.85}, "in_equilibrium_with": ["solid BaSeO₃ from the Materials Project"]}}, "structure": {"cell": {"a": 4.469, "b": 5.476, "c": 6.55, "beta": 107.23}, "sites": [["Sr", "2e", 0.1563, 0.25, 0.2997], ["Se", "2e", 0.4326, 0.25, 0.8422], ["O", "2e", 0.8275, 0.25, 0.8899], ["O", "4f", 0.3222, 0.0103, 0.6708]], "relaxed_in": "r²SCAN", "starting_structure": "a measured one from the Crystallography Open Database"}, "ground_state": {"method": "r²SCAN", "program": "our DFT code", "energy_above_hull_meV_per_atom": 0, "magnetic_order": "none"}, "notes_on_the_results": {"notes": ["Aligned by the mean electrostatic potential, HSE06's valence-band top lies 0.60 eV below r²SCAN's, and its conduction-band bottom 0.34 eV above r²SCAN's, whose gap is 4.21 eV with the supercell's settings. Unless it is said below, a deep level stays put while those edges move, so its depth changes by that edge's shift.", "At a charge of 0, it has 9 O at 2.75 to 2.97 Å, where Sr had 9 O at 2.62 to 3.02 Å. At a charge of −2, it has 9 O at 2.76 to 2.96 Å and 1 Se at 3.36 Å, where Sr had 9 O at 2.62 to 3.02 Å. At a charge of +1 the defect has the localised hole. It is shared by two O, which close from 2.65 to 2.32 Å and hold 47% and 42% of its orbital.", "The following capture's numbers are only for information, and aren't settled, since the energy of one of its two charges isn't. At a charge of −2 the defect can capture a hole from the valence-band top, which frees 4.57 eV. The atoms then move, by 4.5 amu^½ Å in mass-weighted distance, and give 1.39 eV to phonons, so the emission peaks at 3.18 eV. Of that relaxation, 0.37 eV is the correction for the cell's size, mostly for the ions' polarisation beyond it. The motion and its forces are only those within the cell. By the forces that set off that motion, the phonons' mean energy is 46 meV, and so the Huang–Rhys factor is 30. That makes the band 0.59 eV wide at half its height in the cold, and 0.70 eV at 300 K. The two states' parabolas cross 1.8 eV up, which is the classical barrier to capture without light. Any error in HSE06's gap passes into these energies. This capture is at the level (−1/−2), 4.57 eV above the valence-band top and 0.57 eV below the conduction-band bottom. That isn't among the levels above, since the state at a charge of −1 misses being stable by 0.04 eV where it comes nearest. In that state, with one unpaired electron and 62% of the atoms' spin on two Se and two O, it has 9 O at 2.77 to 2.93 Å, where Sr had 9 O at 2.62 to 3.02 Å.", "At a charge of −2, but for the move of the conduction-band bottom to HSE06's, electrons are bound hardly more deeply than in the perfect crystal, if at all, and may lie on the host. So that charge isn't counted. A hole traps itself beside it by 0.21 eV, and in the perfect crystal by 0.60 eV, so the defect hardly binds it, and the energy and levels at a charge of +1 aren't counted. Whether a charge more negative than 0 is stable isn't known, since that turns on an energy that this method can't give.", "These numbers aren't settled, and are only for information. With the Fermi level at the valence-band top, the formation energy came out at 1.96 eV at a charge of +2, 0.08 eV at +1, 4.94 eV at −1 and 9.51 eV at −2. A localised carrier's energy is from an orbital of the distorted cell without it, and moves with its band edge from r²SCAN to HSE06. Counted from the valence-band top, the runs put the level (+1/0) at 0.21 eV and the level (0/−2) at 4.61 eV."]}, "run_times": {"this_property": ["Our DFT code, r²SCAN single point (10 atoms, 60 k-points): 7 s on 4 vCPUs (AMD EPYC).", "Our DFT code, HSE06 single point with band energies (10 atoms, 36 k-points, bands at 2 k-points): 23 s on 16 vCPUs (AMD EPYC).", "Our DFT code, r²SCAN single point with band energies (10 atoms, 144 k-points, bands at 4 k-points): 6 s on 4 vCPUs (AMD EPYC).", "Our DFT code, r²SCAN DFPT Γ-point phonons, permittivity and Born charges with their ground state (10 atoms, 60 k-points, further k-points of its own for the field's response): 18 s on 16 vCPUs (AMD EPYC).", "pydefect, finite-size charge corrections, 26 runs: 2 to 3 s each on 4 vCPUs (Intel Xeon), summing to 55 s.", "Its runs, timed or not, include those on the perfect crystal, and any on an element, but not those behind its hull of competing phases."]}}